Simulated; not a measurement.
{"formula": "CuMgP2O7", "space_group": "P-1", "property": "Bader charges", "method": {"name": "r²SCAN+U (U = 3 eV on Cu), with Bader's analysis of the density", "program": "our DFT code", "known_error": "In our tests on over 100 crystals, our DFT code's and VASP's mean charges of an element differed by 0.01 e in the median, and by about 0.3 e at most, in perchlorates, where our DFT code's match a calculation with all the electrons."}, "notes": ["Sites are numbered by element in the order of the structure's list, and are given only where an element's atoms differ by 0.05 e or more.", "A Bader charge is not an oxidation state: in a salt it's usually smaller, and in an alloy it also counts how the atoms share the space.", "Our own script averages the atoms' charges, and gives any maximum of the density on a bond between two like atoms of a non-metal or metalloid to those atoms.", "The remaining notes are on the crystal's structure and ground state.", "In our tests on ten oxides and oxychlorides of divalent Cu, the gap in r²SCAN with a U missed measured ones by 0.4 eV on average, and was from 1.0 too narrow to 0.4 too wide.", "r²SCAN+U can choose the wrong magnetic order, or give one to a crystal that really has none."], "caution": "The crystal's structure or ground state is in some doubt; see the notes after the results.", "structure": {"cell": {"a": 5.339, "b": 6.343, "c": 7.41, "alpha": 81.46, "beta": 88.09, "gamma": 71.79}, "sites": [["Cu", "2i", 0.2275, 0.3399, 0.3178], ["Mg", "2i", 0.169, 0.8424, 0.8538], ["P", "2i", 0.2699, 0.3029, 0.8788], ["P", "2i", 0.3213, 0.8099, 0.411], ["O", "2i", 0.1008, 0.1513, 0.9283], ["O", "2i", 0.1024, 0.5484, 0.8224], ["O", "2i", 0.1478, 0.0453, 0.331], ["O", "2i", 0.2011, 0.6297, 0.3912], ["O", "2i", 0.4062, 0.2288, 0.6935], ["O", "2i", 0.4063, 0.805, 0.6082], ["O", "2i", 0.4726, 0.2809, 0.0221]], "relaxed_in": "r²SCAN+U (U = 3 eV on Cu)", "starting_structure": "a calculated one from the Materials Project"}, "values": {"mean_charges_e": {"Cu": 1.34, "Mg": 1.79, "P": 3.9, "O": -1.56}, "charges_of_unlike_sites_e": {"O1": -1.62, "O2": -1.53, "O3": -1.53, "O4": -1.51, "O5": -1.63, "O6": -1.51, "O7": -1.59}, "mean_basin_volumes_Å3": {"Cu": 10.3, "Mg": 4.7, "P": 2.7, "O": 13.9}}, "ground_state": {"method": "r²SCAN+U", "program": "our DFT code", "energy_above_hull_meV_per_atom": 0, "magnetic_order": "antiferromagnetic"}, "notes_on_the_results": {"notes": ["The remaining notes are on the crystal's structure and ground state.", "Learned potentials relaxed some other structures of this formula and put them higher, and DFT didn't calculate them, so one may still be lower."]}, "run_times": {"this_property": ["Our DFT code, r²SCAN+U single point with Bader charges (44 atoms, 84 k-points, spin-polarised): 71 s on 16 vCPUs (AMD EPYC)."]}}